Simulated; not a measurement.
{"material": "amorphous Si₆₁Al₂₄Ca₁₅ oxynitride with 16% N", "nominal_atomic_percent": {"Al": 9.22, "Ca": 5.77, "N": 9.85, "O": 51.72, "Si": 23.44}, "how_its_cells_were_made": "The learned potential PET-MAD-S 1.6 cooled 6 melts of about 101 atoms (starting temperature 4000 to 4400 K) at 89 to 97 K/ps, with its pressure corrected to DFT's, to 45% of their starting temperature, and then to 300 K in a few ps. VASP, in r²SCAN+rVV10 without spin, then relaxed each glass's atoms and volume at 0 K. Springs kept the hot anions from pairing. So fast a quench leaves more disorder than a real glass has, and the composition may really crystallise or unmix.", "cells": 6, "density": {"method": "The volume that VASP's r²SCAN+rVV10 gave after the learned potential's quench.", "known_error": "It was 4% from the measured density (root mean square) in 45 oxide glasses and dense films.", "g_per_cm3": 2.64}, "thermal_conductivity": {"method": "Calculated by the harmonic theory of Allen and Feldman, in r²SCAN+rVV10 without spin, by our plane-wave PAW DFT code. That relaxed each cell's atoms again at its volume, to 0.003 eV/Å, and found its force constants by perturbation theory, at 500 eV and Γ. They were interpolated to 4×4×4 wavevectors, with the long-ranged forces of the Born charges. A mode's diffusivity sums its couplings to the others by the heat flux, and we gave that sum's delta function a Gaussian's standard deviation of 1.4 to 1.5 meV, which is four spacings of the lower half of the modes. The modes have Bose–Einstein statistics, and the structure is frozen at every temperature. Anharmonicity, the long free paths of sound waves, any electrons' heat and a film's interfaces are left out.", "known_error": "It usually reads low, and it failed its check on films. For about 55 bulk oxide glasses at room temperature, it gave a median 0.8 of the measured value, and 0.65 to 1.1 for eight in ten. About a quarter of those were measured as diffusivities, which we multiplied by our own heat capacities. For 19 oxide and nitride films the median was 0.8 too, but that range was 0.5 to 1.6, and it predicted the changes between one laboratory's films no better than assuming none. In–Zn and In–Ga–Zn oxides read 0.45 to 0.75, and no oxide of Hf or Zr could be checked. Other temperatures are nearly unchecked, and the cold values can be much lower still, as Si₃N₄'s was at 100 K.", "numerical_tests": "In tests on three to fourteen oxide cells each, other k-points, a higher cutoff or HSE06 moved the value at 300 K by under 2%. Twice the atoms moved Al₂O₃'s by 2%, and SiO₂'s by −1 ± 8%. VASP's force constants, with our own sum, agreed within 3% in two cells.", "cautions": ["Some of these results are doubtful; see the notes after them."], "at_300_k_w_per_m_k": 0.964, "its_standard_error_over_the_cells": 0.03, "by_cell_at_300_k_w_per_m_k": {"1": 0.971, "2": 0.872, "3": 1.05, "4": 0.92, "5": 1.04, "6": 0.921}, "thermal_diffusivity_at_300_k_mm2_per_s": 0.496, "by_temperature_w_per_m_k": {"100 K": 0.448, "150 K": 0.647, "200 K": 0.787, "250 K": 0.889, "300 K": 0.964, "400 K": 1.06, "500 K": 1.13, "600 K": 1.17}, "notes_on_the_results": {"cautions": ["In cell 3, some interpolated modes away from Γ are imaginary, and are left out.", "In cell 3, halving or doubling the Gaussian changes the value at 100 K by 12%."]}}, "minimum_thermal_conductivity": {"method": "Cahill and Pohl's formula, for comparison, with the speeds of sound from Voigt's averages of VASP's r²SCAN+rVV10 elastic constants. For those a learned potential proposed how the ions follow a strain.", "known_error": "For about 75 oxides and nitrides, the value at 300 K was a median 1.0 times the measured one, and 0.7 to 1.6 for eight in ten. Such cells' Young's moduli average about a fifth under the measured ones, so the speeds are probably a tenth low.", "longitudinal_and_transverse_speeds_km_per_s": [6.55, 3.79], "at_300_k_w_per_m_k": 1.2, "at_high_temperature_w_per_m_k": 1.4}, "thermodynamics": {"method": "Our harmonic sums over the same r²SCAN+rVV10 modes of our DFT code, at constant volume.", "known_error": "They weren't checked against measurements. They leave out anharmonicity, expansion, the glass transition and the configurational entropy.", "heat_capacity_j_per_g_k": {"100 K": 0.253, "150 K": 0.407, "200 K": 0.537, "250 K": 0.645, "300 K": 0.735, "400 K": 0.867, "500 K": 0.953, "600 K": 1.01}, "vibrational_entropy_at_300_k_j_per_k_and_mole_of_atoms": 14.2, "zero_point_energy_mev_per_atom": 97.3}, "vibrations": {"method": "Our sums over the same harmonic r²SCAN+rVV10 modes and Allen–Feldman diffusivities of our DFT code, with the cells pooled. A participation ratio is 1 where all atoms share a mode's energy equally.", "known_error": "They weren't checked against measurements. In four cells of various glasses, VASP's wavenumbers agreed within about 5 cm⁻¹ (root mean square). So small a cell describes the lowest band poorly, and overstates a localised mode's participation ratio.", "columns": ["per cent of the modes", "their mean diffusivity in mm²/s", "per cent of the conductivity at 300 K", "their mean participation ratio at Γ", "per cent of the infrared intensity at Γ, by the Born charges of every cell"], "by_wavenumber_per_cm": {"0 to 100": [4.5, 0.955, 13.9, 0.31, 0.4], "100 to 200": [12.8, 0.671, 26.7, 0.4, 1.5], "200 to 300": [13.5, 0.566, 22.1, 0.45, 2.9], "300 to 400": [13.3, 0.483, 16.8, 0.48, 5.9], "400 to 500": [11.4, 0.36, 9.3, 0.45, 8.4], "500 to 600": [7.3, 0.285, 4.0, 0.37, 5.6], "600 to 700": [6.9, 0.268, 2.8, 0.32, 7.0], "700 to 800": [6.7, 0.205, 1.7, 0.26, 7.6], "800 to 900": [5.8, 0.137, 0.8, 0.16, 14.7], "900 to 1000": [6.3, 0.17, 0.8, 0.14, 18.6], "1000 to 1100": [6.7, 0.225, 0.8, 0.17, 17.8], "1100 to 1200": [3.8, 0.238, 0.4, 0.11, 7.8], "1200 to 1300": [0.9, 0.137, 0.0, 0.04, 1.5], "1300 to 1400": [0.1, 0.102, 0.0, 0.02, 0.2]}}, "dielectric_response": {"method": "Perturbation theory in r²SCAN+rVV10 by our DFT code, on a shifted 2×2×2 mesh, with the ions' part from the harmonic modes at Γ. One soft mode can dominate that part in a cell, so these are medians over every cell.", "known_error": "These weren't themselves checked against measurements. In 356 oxide cells both constants were a median 2% above those of a method in VASP, whose static constant erred by about 25% against measured oxides. That one was 1.6 to 1.8 times too high for five of nine films with much La or Zr, and only 0.4 to 0.6 of the four highest measured constants, those of Nb₂O₅, SrTa₂O₆, LaLuO₃ and a bismuth borate.", "electronic_dielectric_constant": 2.62, "static_dielectric_constant": 6.64, "mean_born_charges_e": {"Al": 2.62, "Ca": 2.37, "N": -2.08, "O": -1.76, "Si": 3.16}}, "run_times": ["r²SCAN+rVV10 relaxation, perturbation theory with a field and Allen–Feldman sums in our DFT code, 6 runs (99 to 104 atoms): 304 to 509 s each on 16 vCPUs (AMD EPYC, Intel Xeon)."]}